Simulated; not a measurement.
{"formula": "Ba(OH)Br", "space_group": "Pnma", "property": "point defect", "of": {"defect": "N on O's site"}, "method": {"name": "DD-RSH-CAM supercell at one k-point, with the atoms held where r²SCAN left them after a search in PBEsol, and corrected for its size", "program": "VASP 6.6.1, with our DFT code for the band gap and the permittivities, and pydefect 0.10.1 for the correction", "known_error": "Four deep acceptors' levels were 0.4 to 1.2 eV deeper than measured."}, "notes": ["Charges from +3 to −1 were calculated, in a supercell of 64 atoms whose images lie 11.6 Å apart. There, at one mean-value k-point, away from Γ, VASP relaxed 18 defect structures with PBEsol, and then, with r²SCAN, the best at each charge that the defect held. A relaxation stops, often at its first step in the second functional, once it is predicted to gain under 4 meV more in the first or 8 meV in the second, and that gain is counted. One that runs out of steps may have up to 50 meV left. The size correction (after Kumagai and Oba) uses a static permittivity of 7.3 to 12.3 by axis.", "The remaining notes are on the crystal's structure and ground state.", "The gap in r²SCAN is typically 20 to 30% too narrow, by our tests."], "caution": "Some of these results are doubtful; see the notes after them.", "values": {"host_band_gap_eV": 7.54, "stable_charges": [3, 2, 1, 0, -1], "transition_levels": [{"charges": "+3/+2", "above_valence_band_eV": 0.73, "below_conduction_band_eV": 6.81}, {"charges": "+2/+1", "above_valence_band_eV": 2.73, "below_conduction_band_eV": 4.81}, {"charges": "+1/0", "above_valence_band_eV": 3.63, "below_conduction_band_eV": 3.91}, {"charges": "0/-1", "above_valence_band_eV": 4.72, "below_conduction_band_eV": 2.82}]}, "structure": {"cell": {"a": 7.606, "b": 4.391, "c": 10.523}, "sites": [["Ba", "4c", 0.1966, 0.25, 0.0919], ["O", "4c", 0.3612, 0.25, 0.4624], ["H", "4c", 0.2645, 0.25, 0.4032], ["Br", "4c", 0.4654, 0.25, 0.8227]], "relaxed_in": "r²SCAN", "starting_structure": "a calculated one from the Materials Project"}, "ground_state": {"method": "r²SCAN", "program": "our DFT code", "energy_above_hull_meV_per_atom": 0, "magnetic_order": "none"}, "notes_on_the_results": {"notes": ["VASP then ran DD-RSH-CAM on five of the defect's structures and on the perfect cell, with the atoms held. Those are the states that were stable in r²SCAN or might become so, and the hybrid hasn't tested any other charge. The valence-band top is the perfect cell's highest level, moved by r²SCAN's step from its k-point to the true top, and the gap of 7.5 eV is DD-RSH-CAM's by our DFT code. DD-RSH-CAM's share of exact exchange falls from 100% at short range to 33% at long range, which is the inverse of the crystal's electronic permittivity, and is half way between at 0.4 Å.", "As the Fermi level rises through the gap, the defect's charge goes from +3 to +2, then +1, then 0, then −1. (+3/+2) lies 0.73 eV above the valence-band top and 6.81 eV below the conduction-band bottom. (+2/+1) lies 2.73 eV above the valence-band top and 4.81 eV below the conduction-band bottom. (+1/0) lies 3.63 eV above the valence-band top and 3.91 eV below the conduction-band bottom. (0/−1) lies 4.72 eV above the valence-band top and 2.82 eV below the conduction-band bottom.", "Counting from the valence-band top, the study from r²SCAN's energies, in HSE06's gap of 5.7 eV, has (+2/+1) at 1.40 eV; (+1/0) at 2.41 eV; (0/−1) at 3.26 eV. That puts (+2/+1) 4.35 eV, (+1/0) 3.34 eV and (0/−1) 2.49 eV below HSE06's conduction-band bottom.", "At a charge of −1, it has 1 H at 1.03 Å, where O had 1 H at 0.96 Å, and lies 0.4 Å off the site. At a charge of 0, with one unpaired electron and 91% of the atoms' spin on one N, it has 1 H at 1.03 Å, where O had 1 H at 0.96 Å, and lies 0.5 Å off the site. At a charge of +1, it has 1 H at 1.03 Å, where O had 1 H at 0.96 Å, and lies 0.7 Å off the site, and 2 H atoms have moved 1.5 to 1.7 Å off their sites. At a charge of +2, with one unpaired electron and 76% of the atoms' spin on one N, it has 1 H at 1.04 Å, where O had 1 H at 0.96 Å, and lies 0.8 Å off the site, and 2 H atoms have moved 1.5 to 1.9 Å off their sites. At a charge of +3, it has 1 H at 1.57 Å, where O had 1 H at 0.96 Å, and lies 3.4 Å off the site, and one H atom has moved 3.8 Å away from the defect's site.", "At a charge of +3, DD-RSH-CAM leaves a force of 2.0 eV/Å, net of any in the perfect cell, on an atom, so that state might gain up to some tenths of an eV by relaxing.", "At a charge of +3 at least one starting structure didn't settle, or rearranged the whole cell, and is left out.", "At a charge of +3 it has moved so far that it is really an interstitial beside a vacancy. Only the nearest neighbours are listed, so longer bonds may be left out.", "In the study in r²SCAN, the last hole at a charge of +3 is bound hardly more deeply, if at all, than one that traps itself in the perfect crystal, which gains 1.10 eV with its self-interaction avoided. So it may belong or pass to the host, and that charge may not be stable. In our tests on nine oxides of Zn, Cd or main-group metals, DD-RSH-CAM's gap was always wider than the measured one, by 0.7 eV on average. So this gap may be too wide, and levels may lie nearer one edge or both than is given."]}, "run_times": {"this_property": ["Our DFT code, r²SCAN DFPT permittivity and Born charges with their ground state (16 atoms, 36 k-points, further k-points of its own for the field's response): 15 s on 16 vCPUs (AMD EPYC).", "Our DFT code, RPA@r²SCAN dielectric matrix at one q-point with its ground state (16 atoms, 2 k-points, 1,466 empty bands, 150 eV screening cutoff): 43 s on 16 vCPUs (Intel Xeon).", "Our DFT code, DD-RSH-CAM single point (16 atoms, 20 k-points): 51 s on 16 vCPUs (Intel Xeon).", "Our DFT code, r²SCAN single point (16 atoms, 36 k-points): 8 s on 4 vCPUs (AMD EPYC).", "Our DFT code, HSE06 single point (16 atoms, 20 k-points): 41 s on 16 vCPUs (AMD EPYC).", "Our DFT code, r²SCAN single point with band energies (16 atoms, 72 k-points, bands at 4 k-points): 14 s on 4 vCPUs (AMD EPYC).", "Our DFT code, r²SCAN DFPT Γ-point phonons, permittivity and Born charges with their ground state (16 atoms, 36 k-points, further k-points of its own for the field's response): 35 s on 16 vCPUs (AMD EPYC).", "pydefect, finite-size charge corrections, 26 runs: 1 to 3 s each on 4 vCPUs, summing to 53 s.", "Its runs, timed or not, include those on the perfect crystal, and the semilocal search for the defect's structures."]}}